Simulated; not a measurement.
{"material": "amorphous SiO₂/largely crystalline HfO₂ with an oxide layer of 50% Ba and 50% P", "family": "dipole layers between amorphous silica and largely crystalline hafnia", "design": {"dopant": "P", "codopant": "Ba", "share": 50}, "added_cations_1e14_per_cm2": {"Ba": 3.63, "P": 3.63}, "method": "Learned potentials made this structure. NEP89 quenched the two films, and PET-MAD relaxed them, and then, with every mass set to 25 u, melted the middle of the stack at 5000 K, held it at 3200 K for 4.5 ps, cooled it to 1400 K in 9 ps and then to 100 K, and relaxed it. r²SCAN at 500 eV (PAW, Γ point, dipole correction) then relaxed it for up to 12 steps, towards 0.12 eV/Å. Atoms tagged 0 stayed where the potentials put them, and those tagged 2 moved as one body. The undoped stacks' and crystalline oxides' values were calculated beforehand in the DFT code, with the same PAW files. A threshold shift is the vacuum step of a blank, which is the same stack with a layer of HfO₂, less this stack's. In trials with P alone, no chain of bonds joined the silica to the hafnia in 3 of 16 cells. The shift of such a cell is that of two separate faces with the oxide between them, and not of a bonded gate stack.", "check_against_measurements": "This method missed its check: for six elements, differences between mean shifts were 0.32 V off, where 0.25 was allowed and predicting no change gives 0.44. That supports a large change's direction, and not its size. The other quantities are unchecked. No measured shift was compared for Ba. No measured shift was compared for P.", "limits": "There is no silicon channel, gate metal or fixed charge, and the layer was put at the interface by hand. The potentials have no explicit long-range electrostatics. PET-MAD's energies favour large dipoles more than r²SCAN's do, so it probably exaggerates differences between layers. The slab's free faces can set its gap. The melt's height is fixed by an assumed volume for each oxide, which the added thickness mostly repeats.", "note": "This is one small glass. Its step scatters from glass to glass by 0.6 to 1.2 V, depending on the layer, so only the mean of many is a prediction. A state's shares are as the DFT code divides it among the atoms, and another division would give other shares.", "zero_of_the_shifts": "The blank only adds HfO₂ to HfO₂, which should shift nothing, yet its vacuum step lies 0.26 ± 0.05 V from that of the stack with no layer, for an unknown cause. So the zero of these shifts is unsure by about that much, and those from the blank were mostly more negative than the measured ones.", "threshold_shift_of_all_cells_V": {"mean": -0.84, "standard_error": 0.082, "cells": 128, "mean_from_the_stack_with_no_layer": -0.575}, "r2SCAN": {"vacuum_step_hafnia_less_silica_eV": 1.917, "slab_gap_eV": 1.96, "highest_filled_state_shares": {"O": 0.95, "Si": 0.0, "Hf": 0.05, "P": 0.0, "Ba": 0.0}, "lowest_empty_state_shares": {"O": 0.62, "Si": 0.37, "Hf": 0.0, "P": 0.0, "Ba": 0.01}, "threshold_shift_V": -2.883, "largest_force_left_eV_per_angstrom": 0.492, "dopants": {"Ba": {"effective_coordination_number": 4.57, "oxygen_bond_angstrom": 2.64, "share_of_its_oxygens_on_Si": 0.52, "share_of_its_oxygens_on_Hf": 0.38}, "P": {"effective_coordination_number": 3.87, "oxygen_bond_angstrom": 1.536, "share_of_its_oxygens_on_Si": 0.38, "share_of_its_oxygens_on_Hf": 0.38}}, "Si_O_Si_bridges": 42, "oxygens_on_one_Si": 12, "O_O_bonds": 0}, "HSE06_on_that_structure": {"vacuum_step_hafnia_less_silica_eV": 1.951, "slab_gap_eV": 2.793}, "structure_from_the_learned_potentials": {"cell_angstrom": [10.5, 10.5, 30.0], "elements": "O Si Si Si O O O Si O O O O O O O Si O O Si Si O O Si O O Si O O Si O Si O Si O Si O O O Si O O O O O Si Si O O O Si O O O O Si O O Si O O O O O Si O Si O Si Si Si O O O O Hf O O O Hf Hf O Hf O Hf Hf O O Hf O O O O Hf O O O O Hf Hf O O O Hf O O Hf O O O O Hf O Hf Hf O O Hf Hf Hf O O O O O O O O O Hf O O Hf Hf Hf Hf O O O O Hf O O O O O O P O Ba Ba O Ba O P O O O O O O Ba O O P O P", "tags": "0001010110010101001110110111000101111000000100001001010101111010110001011212121111122222121211121222222211212221121212112122121111212212112221111111111111111111111111", "positions_angstrom": [[7.743, 0.365, 5.547], [9.655, 6.299, 8.165], [7.18, 1.645, 6.422], [9.8, 7.337, 11.014], [1.966, 5.513, 5.749], [2.713, 4.192, 9.589], [10.245, 7.582, 7.38], [1.912, 9.04, 10.238], [1.424, 10.452, 10.877], [6.762, 8.245, 5.352], [7.498, 1.3, 8.0], [9.824, 1.812, 10.476], [8.402, 5.485, 7.515], [2.969, 0.358, 16.8], [0.429, 5.288, 8.087], [8.247, 0.369, 13.817], [3.124, 0.401, 6.773], [3.268, 7.054, 7.511], [1.482, 7.095, 15.651], [2.41, 3.853, 11.114], [4.188, 6.295, 12.075], [9.973, 4.476, 5.795], [4.554, 7.475, 11.006], [2.4, 0.015, 14.258], [5.882, 6.712, 7.34], [0.573, 5.439, 13.06], [8.627, 8.36, 11.417], [7.195, 10.101, 10.085], [1.796, 0.036, 7.643], [5.55, 1.588, 6.222], [4.544, 6.226, 8.098], [0.722, 7.976, 10.559], [3.195, 3.532, 8.19], [9.242, 6.506, 9.718], [9.069, 3.399, 14.173], [8.699, 1.932, 13.512], [7.99, 4.424, 13.701], [1.057, 1.199, 8.538], [6.973, 10.341, 8.549], [4.412, 6.795, 5.213], [4.245, 4.676, 7.715], [9.366, 8.758, 5.361], [4.045, 2.17, 8.298], [3.78, 3.742, 12.005], [7.913, 9.271, 5.941], [8.308, 4.665, 6.118], [7.144, 5.593, 5.314], [2.264, 9.379, 8.689], [0.017, 4.014, 13.637], [2.872, 6.86, 5.933], [5.365, 10.351, 8.191], [4.745, 6.711, 9.618], [7.734, 9.245, 7.59], [3.31, 8.557, 10.968], [6.051, 6.814, 5.728], [1.843, 2.339, 11.068], [7.751, 3.126, 6.092], [7.26, 9.206, 11.419], [9.414, 9.998, 14.327], [0.113, 7.605, 16.3], [1.245, 6.411, 14.156], [1.903, 3.441, 7.178], [9.919, 6.279, 12.24], [0.908, 4.65, 6.655], [1.529, 4.989, 11.818], [3.109, 9.86, 15.518], [0.64, 10.018, 6.672], [0.274, 8.526, 6.181], [4.538, 0.976, 7.34], [0.781, 1.347, 10.187], [1.712, 7.989, 5.543], [7.282, 10.308, 12.592], [0.72, 3.885, 21.018], [2.153, 5.642, 22.966], [10.089, 2.249, 20.491], [10.126, 2.146, 22.759], [5.884, 9.061, 19.067], [2.154, 9.142, 22.969], [4.442, 2.132, 20.722], [4.629, 5.517, 20.699], [8.788, 7.043, 19.992], [7.23, 3.705, 19.522], [0.72, 0.621, 21.15], [3.62, 9.141, 24.366], [6.284, 0.398, 23.264], [7.399, 2.149, 22.967], [4.871, 5.647, 22.782], [6.284, 7.396, 23.265], [5.788, 0.479, 17.161], [4.914, 0.395, 24.739], [0.471, 6.248, 18.829], [7.73, 3.898, 24.783], [10.154, 5.616, 20.664], [8.697, 4.206, 20.707], [3.422, 0.37, 21.043], [7.396, 9.147, 22.969], [7.933, 7.057, 17.472], [3.619, 2.14, 24.366], [8.876, 2.146, 24.347], [10.169, 7.396, 24.714], [7.728, 0.399, 24.782], [10.125, 5.645, 22.759], [3.618, 5.641, 24.364], [4.871, 9.146, 22.783], [0.942, 7.199, 21.151], [1.855, 0.236, 19.575], [2.471, 7.39, 24.783], [0.45, 1.502, 18.826], [2.472, 3.891, 24.782], [4.915, 7.392, 24.74], [1.04, 0.391, 23.247], [3.306, 5.893, 18.722], [2.052, 7.447, 19.535], [1.04, 3.891, 23.244], [3.171, 9.126, 19.254], [2.471, 0.39, 24.787], [4.214, 2.048, 17.451], [8.876, 5.645, 24.347], [9.71, 7.733, 18.176], [6.034, 3.769, 21.153], [10.17, 3.893, 24.715], [3.546, 3.904, 20.74], [10.167, 0.396, 24.715], [4.915, 3.894, 24.74], [6.142, 5.493, 19.214], [4.872, 2.148, 22.783], [6.018, 0.351, 20.905], [3.581, 7.256, 20.881], [4.631, 9.16, 20.701], [8.466, 9.418, 18.636], [2.154, 2.14, 22.968], [6.981, 7.372, 19.245], [1.039, 7.392, 23.244], [8.875, 9.145, 24.347], [7.116, 0.304, 18.991], [7.398, 5.646, 22.968], [0.766, 9.002, 18.754], [5.642, 2.269, 18.955], [7.73, 7.396, 24.781], [6.284, 3.897, 23.265], [10.125, 9.146, 22.759], [4.64, 6.29, 16.642], [8.139, 1.758, 19.983], [3.129, 1.79, 19.019], [7.062, 3.601, 17.014], [2.551, 8.333, 15.693], [5.668, 0.469, 15.632], [6.076, 7.415, 21.121], [0.05, 0.188, 16.481], [3.714, 0.876, 12.557], [4.88, 1.728, 15.285], [8.358, 3.778, 11.028], [5.89, 8.301, 11.481], [3.522, 5.506, 17.229], [4.806, 9.732, 15.173], [5.082, 4.794, 13.843], [2.164, 5.856, 16.503], [9.12, 3.614, 18.271], [9.309, 3.149, 15.791], [7.038, 0.416, 14.986], [6.816, 5.873, 15.493], [3.699, 3.971, 17.107], [8.306, 1.411, 17.28], [8.431, 2.923, 17.1], [6.005, 4.664, 11.4], [4.894, 4.877, 12.384]]}, "structure_after_r2SCAN": {"cell_angstrom": [10.5, 10.5, 30.0], "elements": "O Si Si Si O O O Si O O O O O O O Si O O Si Si O O Si O O Si O O Si O Si O Si O Si O O O Si O O O O O Si Si O O O Si O O O O Si O O Si O O O O O Si O Si O Si Si Si O O O O Hf O O O Hf Hf O Hf O Hf Hf O O Hf O O O O Hf O O O O Hf Hf O O O Hf O O Hf O O O O Hf O Hf Hf O O Hf Hf Hf O O O O O O O O O Hf O O Hf Hf Hf Hf O O O O Hf O O O O O O P O Ba Ba O Ba O P O O O O O O Ba O O P O P", "tags": "0001010110010101001110110111000101111000000100001001010101111010110001011212121111122222121211121222222211212221121212112122121111212212112221111111111111111111111111", "positions_angstrom": [[7.743, 0.365, 5.547], [9.655, 6.299, 8.165], [7.18, 1.645, 6.422], [9.823, 7.26, 11.033], [1.966, 5.513, 5.749], [2.692, 4.163, 9.585], [10.245, 7.582, 7.38], [1.906, 8.998, 10.244], [1.366, 10.39, 10.866], [6.762, 8.245, 5.352], [7.498, 1.3, 8.0], [9.813, 1.774, 10.462], [8.402, 5.485, 7.515], [2.917, -0.099, 16.905], [0.429, 5.288, 8.087], [8.155, 0.24, 13.855], [3.124, 0.401, 6.773], [3.268, 7.054, 7.511], [1.42, 6.67, 15.787], [2.4, 3.777, 11.109], [4.156, 6.252, 12.075], [9.973, 4.476, 5.795], [4.54, 7.426, 11.015], [2.317, -0.455, 14.358], [5.882, 6.712, 7.34], [0.486, 5.23, 13.084], [8.647, 8.289, 11.408], [7.21, 10.032, 10.064], [1.796, 0.036, 7.643], [5.55, 1.588, 6.222], [4.544, 6.226, 8.098], [0.737, 7.899, 10.543], [3.195, 3.532, 8.19], [9.247, 6.48, 9.707], [8.944, 3.232, 14.181], [8.414, 1.832, 13.477], [7.993, 4.387, 13.698], [1.057, 1.199, 8.538], [6.973, 10.341, 8.549], [4.412, 6.795, 5.213], [4.245, 4.676, 7.715], [9.366, 8.758, 5.361], [4.045, 2.17, 8.298], [3.773, 3.697, 11.979], [7.913, 9.271, 5.941], [8.308, 4.665, 6.118], [7.144, 5.593, 5.314], [2.264, 9.379, 8.689], [-0.085, 3.768, 13.559], [2.872, 6.86, 5.933], [5.365, 10.351, 8.191], [4.722, 6.665, 9.614], [7.734, 9.245, 7.59], [3.306, 8.508, 10.945], [6.051, 6.814, 5.728], [1.866, 2.258, 11.042], [7.751, 3.126, 6.092], [7.269, 9.12, 11.4], [9.409, 9.999, 14.36], [0.064, 7.184, 16.455], [1.145, 6.103, 14.246], [1.903, 3.441, 7.178], [9.92, 6.167, 12.224], [0.908, 4.65, 6.655], [1.469, 4.843, 11.834], [3.034, 9.402, 15.626], [0.64, 10.018, 6.672], [0.274, 8.526, 6.181], [4.538, 0.976, 7.34], [0.769, 1.3, 10.195], [1.712, 7.989, 5.543], [7.266, 10.189, 12.572], [0.792, 3.413, 21.219], [2.193, 5.133, 23.152], [10.175, 1.757, 20.744], [10.166, 1.637, 22.946], [6.078, 8.567, 19.264], [2.194, 8.633, 23.155], [4.512, 1.578, 20.898], [4.636, 4.98, 20.913], [8.822, 6.608, 20.159], [7.269, 3.14, 19.765], [0.776, 0.1, 21.321], [3.66, 8.632, 24.552], [6.324, -0.111, 23.451], [7.439, 1.64, 23.153], [4.911, 5.138, 22.968], [6.324, 6.887, 23.451], [5.744, -0.023, 17.196], [4.954, -0.114, 24.925], [0.483, 5.824, 18.988], [7.77, 3.389, 24.969], [10.249, 5.164, 20.832], [8.869, 3.682, 20.691], [3.462, -0.141, 21.229], [7.436, 8.638, 23.156], [7.909, 6.731, 17.675], [3.659, 1.631, 24.553], [8.916, 1.637, 24.533], [10.209, 6.887, 24.9], [7.768, -0.11, 24.968], [10.165, 5.136, 22.946], [3.658, 5.132, 24.55], [4.911, 8.637, 22.969], [1.026, 6.709, 21.319], [1.91, -0.25, 19.745], [2.511, 6.881, 24.969], [0.532, 1.125, 19.042], [2.512, 3.382, 24.968], [4.955, 6.883, 24.926], [1.08, -0.118, 23.434], [3.22, 5.381, 18.796], [2.104, 6.984, 19.677], [1.08, 3.382, 23.431], [3.271, 8.65, 19.403], [2.511, -0.118, 24.974], [4.231, 1.588, 17.569], [8.916, 5.136, 24.533], [9.715, 7.358, 18.354], [6.075, 3.255, 21.358], [10.21, 3.384, 24.901], [3.598, 3.357, 20.875], [10.207, -0.113, 24.901], [4.955, 3.386, 24.927], [6.111, 4.938, 19.402], [4.912, 1.639, 22.97], [6.046, -0.074, 21.008], [3.647, 6.745, 20.982], [4.712, 8.667, 20.864], [8.662, 9.206, 18.52], [2.194, 1.631, 23.155], [6.986, 6.76, 19.472], [1.079, 6.883, 23.431], [8.915, 8.636, 24.533], [7.167, -0.14, 19.033], [7.438, 5.137, 23.154], [0.828, 8.558, 18.952], [5.739, 1.806, 18.999], [7.77, 6.887, 24.968], [6.324, 3.388, 23.452], [10.165, 8.637, 22.946], [4.549, 5.749, 16.719], [8.243, 1.283, 20.043], [3.247, 1.244, 19.161], [6.661, 2.911, 16.169], [2.519, 7.87, 15.825], [5.572, -0.002, 15.676], [6.11, 6.911, 21.316], [-0.068, -0.059, 16.719], [3.502, 0.896, 12.931], [4.718, 1.22, 15.334], [8.304, 3.702, 11.154], [5.914, 8.202, 11.426], [3.418, 4.992, 17.316], [4.73, 9.247, 15.242], [5.083, 4.716, 13.815], [2.079, 5.366, 16.548], [8.267, 3.572, 17.97], [9.179, 2.867, 15.765], [6.914, 0.012, 14.97], [6.772, 5.606, 15.676], [3.547, 3.452, 17.195], [8.143, 1.144, 17.291], [7.978, 2.59, 16.834], [5.965, 4.652, 11.353], [4.878, 4.835, 12.37]]}, "run_times": ["melt and quench of 2 cells with the learned potential PET-MAD, 64 runs (166 atoms): 2,567 to 7,205 s each on 4 vCPUs (AMD EPYC, Intel Xeon).", "r²SCAN relaxation, 128 runs (166 atoms): 124 to 1,775 s each on 16 vCPUs (AMD EPYC, Intel Xeon).", "HSE06 single point, 4 runs (166 atoms): 391 to 830 s each on 16 vCPUs (AMD EPYC)."]}